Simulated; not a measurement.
{"formula": "HfTiAs2", "space_group": "P6_3mc", "property": "surface energy and work function", "of": {"face": "(0 0 0 1)", "terminations": ["Ti, with As at 1.35 Å beneath it as cut", "As, with Hf at 1.69 Å beneath it as cut"]}, "method": {"name": "r²SCAN on a slab", "program": "dft", "known_error": "In our r²SCAN tests, work functions were 0.2 eV too low on average and up to 0.7 (37 faces of 16 crystals), and five elements' mean surface energies within 21% of measurement; compounds' are untested."}, "notes": ["The surface stress is rough: in our test on one face of a metal, it went from 0.8 to 1.9 N/m with the mesh and the thickness.", "The cut breaks 25.0 Ti–As (2.67 Å) and 8.3 Hf–Ti (3.28 Å) bonds per nm², for the two new faces together.", "The slab's two sides differ, so its energy and stress are their means, and any pair of numbers is in the order of the terminations.", "The slab is bare and stoichiometric. A learned potential (PET-OMat) chose its cut and starting positions, from which r²SCAN relaxed it, with its middle held. A reconstruction may have been missed, and no other thickness was tried.", "The values leave out spin–orbit coupling."], "values": {"mean_surface_energy_J_per_m2": 2.24, "work_function_eV": [3.77, 5.65], "mean_tensile_surface_stress_averaged_over_directions_N_per_m": 0.3, "outer_atoms_move_out_from_slab_middle_A": [{"Ti": -0.08}, {"As": -0.03}]}, "structure": {"cell": {"a": 3.726, "c": 12.346}, "sites": [["Hf", "2b", "1/3", "2/3", 0], ["Ti", "2b", "1/3", "2/3", 0.2654], ["As", "2a", 0, 0, 0.3748], ["As", "2b", "1/3", "2/3", 0.637]], "relaxed_in": "r²SCAN", "starting_structure": "a calculated one from the Open Quantum Materials Database", "slab": {"atoms": 8, "thickness_A": 12.3, "surface_cell": {"a": 3.73, "b": 3.73, "gamma": 120.0}}}, "ground_state": {"method": "r²SCAN", "program": "dft", "energy_above_hull_meV_per_atom": 0, "magnetic_order": "none"}, "notes_on_the_results": {"notes": ["Another cut of this face gives 2.03 J/m², as the mean of its two sides.", "Another cut of this face gives 1.92 J/m², as the mean of its two sides."]}, "run_times": {"this_property": ["The learned potential PET-OMat, first guess at the structure, which DFT may not use (8 atoms): 9 s on 4 vCPUs (AMD EPYC).", "The learned potential PET-OMat, screening and relaxations of candidate slabs, 3 runs (at most 112 atoms): from 18 s (1 face) to 2.0 min (13 faces) on 16 vCPUs, summing to 3.1 min.", "r²SCAN relaxation in a fixed cell, 5 runs (cell with vacuum): from 41 s (16 atoms, 60 k-points, 5 steps) to 4.9 min (32 atoms, 30 k-points, 5 steps) on 16 vCPUs, summing to 11 min.", "r²SCAN relaxation in a fixed cell (8 atoms, 100 k-points, cell with vacuum, 5 steps): 32 s on 4 vCPUs (Intel Xeon).", "r²SCAN single point, 6 runs: from 19 s (16 atoms, 135 k-points, cell with vacuum) to 4.9 min (32 atoms, 75 k-points, cell with vacuum) on 16 vCPUs, summing to 12 min.", "r²SCAN single point, 4 runs (8 atoms): from 49 s (225 k-points, cell with vacuum) to 5.0 min (1,575 k-points) on 4 vCPUs (Intel Xeon), summing to 10 min.", "Together these used 7.8 vCPU-hours.", "These runs were for 6 cuts of its faces together."]}}